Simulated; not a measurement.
{"formula": "SrLa4Zn5", "space_group": "P4/mmm", "property": "electric field gradients and quadrupole couplings", "method": {"name": "r²SCAN", "program": "dft", "known_error": "In our tests on 74 crystals, none a known magnet or with a U, 83 quadrupole couplings lay typically 10% from the measured ones, but small ones can be far off, and in four salts with nearly degenerate d orbitals Fe's Mössbauer splittings were mostly 1.6 to 3 times too large."}, "notes": ["The gradients are for atoms at rest. Vzz is the tensor's principal value of largest size. A coupling is the size of eQVzz/h, for the isotope's tabulated quadrupole moment Q (Stone, IAEA, INDC(NDS)-0833, 2021). A site's number counts its element's sites in the structure's order.", "The gradients are those of the magnetic state, whose order, uneven filling of the orbitals or slight distortion can give a site a gradient or an asymmetry that the structure's symmetry forbids. Where it makes a site's atoms differ, the largest is given. An NQR line leaves out the hyperfine field of that order, which would split it."], "caution": "Some of these results are doubtful; see the notes after them.", "structure": {"cell": {"a": 3.779, "c": 18.898}, "sites": [["Sr", "1a", 0, 0, 0], ["La", "2g", 0, 0, 0.2047], ["La", "2g", 0, 0, 0.4004], ["Zn", "1d", 0.5, 0.5, 0.5], ["Zn", "2h", 0.5, 0.5, 0.1103], ["Zn", "2h", 0.5, 0.5, 0.303]], "relaxed_in": "r²SCAN", "starting_structure": "a calculated one, made by putting other elements into a structure from the Materials Project or the Crystallography Open Database and relaxing it with the learned potential PET-OMat"}, "values": {"sites": {"Sr": {"Vzz_1e21_V_per_m2": -3.04, "asymmetry": 0.0, "isotope": "87Sr", "quadrupole_coupling_size_MHz": 22.4, "highest_NQR_line_MHz": 3.74}, "La1": {"Vzz_1e21_V_per_m2": 1.92, "asymmetry": 0.0, "Vzz_axis": "along c", "isotope": "139La", "quadrupole_coupling_size_MHz": 9.58, "highest_NQR_line_MHz": 2.05}, "La2": {"Vzz_1e21_V_per_m2": 1.44, "asymmetry": 0.0, "Vzz_axis": "along c", "isotope": "139La", "quadrupole_coupling_size_MHz": 7.17, "highest_NQR_line_MHz": 1.54}, "Zn1": {"Vzz_1e21_V_per_m2": -0.27, "asymmetry": 0.0, "isotope": "67Zn", "quadrupole_coupling_size_MHz": 0.789, "highest_NQR_line_MHz": 0.237}, "Zn2": {"Vzz_1e21_V_per_m2": -0.26, "asymmetry": 0.0, "isotope": "67Zn", "quadrupole_coupling_size_MHz": 0.777, "highest_NQR_line_MHz": 0.233}, "Zn3": {"Vzz_1e21_V_per_m2": 0.28, "asymmetry": 0.0, "isotope": "67Zn", "quadrupole_coupling_size_MHz": 0.826, "highest_NQR_line_MHz": 0.248}}}, "ground_state": {"method": "r²SCAN", "program": "dft", "energy_above_hull_meV_per_atom": 16, "magnetic_order": "ferrimagnetic", "kind_of_order_is_decided_in_this_method": false}, "notes_on_the_results": {"notes": ["At La2, a coarser mesh of k-points changes the gradient by 7%.", "At Sr, Zn1, Zn2 and Zn3, a coarser mesh of k-points may change the gradient by up to a quarter, or by 0.04 × 10²¹ V/m² where it is small.", "The remaining notes are on the crystal's structure and ground state.", "The magnetic order is undecided, since the lowest states are too close to rank with confidence. DFT often gives a metal weak moments that the real one lacks, so this one's may not be real."]}, "run_times": {"this_property": ["r²SCAN single point with electric field gradients, 2 runs (10 atoms, spin-polarised): 41 s (864 k-points) and 82 s (1,350 k-points) on 16 vCPUs (AMD EPYC)."]}}